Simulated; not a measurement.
{"formula": "AlVO4", "space_group": "I-4", "property": "electronic permittivity and Born charges", "method": {"name": "HSE06 perturbation theory, with the ions held, on the structure from r²SCAN", "program": "dft", "known_error": "In our tests of HSE06 on 19 crystals without moments, the electronic permittivity was typically 2% from the measured one, and at worst 35% too low."}, "notes": ["The indices and the reflectance, at normal incidence, hold well below the gap and above the vibrations, and the polarisability is by Clausius and Mossotti's relation. A single permittivity is a mean over directions, and the single index and the reflectance follow from the mean electronic permittivity. The principal indices are listed lowest first, and the birefringence is their spread.", "Tensors have x along a and y in the plane of a and b, and a Born tensor is that of the atom at its site's listed position, with a row for each direction of the field.", "The structure's stability wasn't tested in HSE06.", "The remaining notes are on the crystal's structure and ground state.", "In our tests on thirteen oxides of pentavalent V, the gap in r²SCAN was from 13% narrower than the measured one to 30% wider, and more often wider."], "caution": "The crystal's structure or ground state is in some doubt; see the notes after the results.", "values": {"electronic_permittivity": 2.39, "refractive_index": 1.55, "principal_refractive_indices": [1.546, 1.546, 1.548], "birefringence": 0.002, "reflectance_below_the_gap": 0.046, "electronic_polarisability_Å3_per_formula_unit": 9.24, "electronic_permittivity_tensor": [[2.39, 0, 0], [0, 2.39, 0], [0, 0, 2.4]], "born_charges_e": [{"site": "Al", "mean": 3.77, "tensor": [[3.75, -0.42, 0], [0.42, 3.75, 0], [0, 0, 3.82]]}, {"site": "V", "mean": 3.93, "tensor": [[3.93, 0.27, 0], [-0.27, 3.93, 0], [0, 0, 3.94]]}, {"site": "O", "mean": -1.92, "tensor": [[-0.82, 0.18, 0.13], [0.11, -3.02, -1.59], [0.12, -1.58, -1.94]]}]}, "structure": {"cell": {"a": 5.547, "c": 7.937}, "sites": [["Al", "2a", 0, 0, 0], ["V", "2c", 0, 0.5, 0.25], ["O", "8g", 0.0439, 0.2536, 0.1267]], "relaxed_in": "r²SCAN", "starting_structure": "a calculated one from the Alexandria database"}, "ground_state": {"method": "r²SCAN", "program": "dft", "energy_above_hull_meV_per_atom": 40, "magnetic_order": "none"}, "notes_on_the_results": {"notes": ["The remaining notes are on the crystal's structure and ground state.", "The crystal lies 40 meV per atom above another structure of this formula, one from the Materials Project in space group P-1."]}, "run_times": {"this_property": ["HSE06 single point (6 atoms, 3×3×3 k-mesh): 5 s on 16 vCPUs (Intel Xeon).", "HSE06 DFPT permittivity and Born charges with their ground state (6 atoms, 3×3×3 k-mesh, further k-points of its own for the field's response): 17 s on 16 vCPUs (Intel Xeon).", "Together these used 5.9 vCPU-minutes."]}}